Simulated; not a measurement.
{"material": "Fm-3m Co₂MnAl(100) on Fm-3m InTe(100)", "family": "joints between two conductors", "design": {"substrate": "InTe", "film": "Co2MnAl", "fit": 1}, "method": "One abrupt interface between two stoichiometric slabs in vacuum, at 0 K, with the film strained to the substrate. Indices are on the axes of each space group's standard setting. Each crystal was relaxed beforehand in r²SCAN+rVV10 in VASP. The learned potential PET-MAD ranked its faces and endings, and with D3 chose the arrangement, and but for magnetic metals and some other magnets set the film's thinning and inner displacements and each slab's far face, which DFT holds as they are. r²SCAN+rVV10 in our DFT code (PAW, 480 eV, dipole correction) relaxed up to 6 Å on each side of the interface, and the same atoms of each slab alone, for up to three pairs of endings. The values are those of the pair with the highest work of separation less the cost of its two cuts, which is the potential's less what the bare slabs gain in DFT.", "check_against_measurements": {"summary": "The works were compared with published values for 30 pairs. The 6 pairs of solid elements, whose values rest on estimated surface energies, were 0.27 J/m² off (root mean square), but the 24 of a metal on a carbide, nitride or boride, mostly measured as liquid drops and then raised by 28% (the median by which the solid metals' calculated surface energies exceed their liquids' measured surface tensions), were 1.3 J/m² too high on average, and their differences hardly beat predicting none (1.15 against 1.26 J/m²). The work functions of 41 faces, nearly all of elements, were 0.31 eV off, and 0.11 eV too low on average. Works between other compounds, and the distance, are unchecked. About a fifth of the library was added after this comparison: most of its magnets, ordered alloys and semimetals, every crystal of over 24 atoms, and those with Pr, Nd or a noble gas.", "properties": {"work of separation": {"bar": "missed, with an error in a change of 1.18 J/m², against a bar of 0.45 and 1.44 for predicting no change", "least_change_taken_as_resolved": "1.45 J/m²"}, "contact potential": {"bar": "missed, with an error in a change of 0.41 eV, against a bar of 0.30 and 0.82 for predicting no change", "least_change_taken_as_resolved": "0.45 eV"}}}, "warnings": ["r²SCAN often makes a magnetic metal's moments too large, as it may Co₂MnAl's.", "Nothing tests how far the two crystals would react in time, or whether this interface could be grown. Other faces, endings or oxygen contents can give very different values."], "substrate": {"formula": "InTe", "space_group": "Fm-3m", "lattice_lengths_A": [6.197, 6.197, 6.197], "face": "(100)", "cells_in_the_ending": 1, "outer_planes_before_relaxing": "InTe, InTe at 3.1 Å", "on_the_relaxed_bare_face": "each element's outermost atom lies at a depth of 0.0 Å for Te and 0.1 Å for In", "bare_work_function_eV": 4.39}, "film": {"formula": "Co2MnAl", "space_group": "Fm-3m", "lattice_lengths_A": [5.646, 5.646, 5.646], "face": "(100)", "cells_in_the_ending": 1, "outer_planes_before_relaxing": "Co₂, MnAl at 1.4 Å, Co₂ at 2.8 Å", "on_the_relaxed_bare_face": "each element's outermost atom lies at a depth of 0.0 Å for Co, 1.6 Å for Mn and 1.6 Å for Al", "note": "The lattice lengths are the unstrained crystal's, and the bare levels the strained film's.", "bare_work_function_eV": 4.35}, "fit": "5 cells of Co₂MnAl(100) on 4 of InTe(100), with [031] along [011], in 76.8 Å² and 132 atoms; the film is strained by −1.8% and −1.8% in the plane and +2.0% along its normal", "values": {"work_of_separation_J_per_m2": 2.09, "shortest_distance_across_A": 2.4, "contact_potential_eV": -0.04}, "standard_errors": {}, "definitions": {"work_of_separation_J_per_m2": "The energy to part the interface into two relaxed slabs, with the film still strained.", "shortest_distance_across_A": "The shortest distance between an atom of the substrate and one of the film.", "contact_potential_eV": "The film's work function less the substrate's, on the bare faces that join."}, "search": ["the learned potential PET-MAD, with D3's dispersion, relaxed 32 placings of 2 pairs of endings, and has a work of separation of 1.96 J/m² for this one", "InTe ends, before relaxing and in one cell of its face, in InTe, InTe at 3.1 Å", "Co₂MnAl ends, before relaxing and in one cell of its face, in Co₂, MnAl at 1.4 Å, Co₂ at 2.8 Å", "the potential has no spin, and was given Ni in place of Co and Cr in place of Mn", "in the search, magnetic Co₂MnAl kept its bulk's structure throughout"], "other_endings": ["in the same DFT with Co₂MnAl ending in MnAl, Co₂ at 1.4 Å, MnAl at 2.8 Å, which ranks 1.09 J/m² behind: contact potential −0.53 eV and work of separation 1.13 J/m², with a bare work function of 3.86 eV for Co₂MnAl and Mn–Te nearest across (its joined cell's furthest atom, of Te, moved 0.34 Å)"], "bonding": "shortest distance across 2.40 Å (Co–Te, the film's atom first); contacts within 1.17 times their covalent radii and 0.7 Å of both atoms' shortest: Co–Te 19.5 per nm² at 2.40–2.81 Å, Co–In 18.2 per nm² at 2.52–2.99 Å, Mn–Te 2.6 per nm² at 3.03–3.08 Å", "magnetism": ["bulk Co₂MnAl is ferromagnetic, with 0.8 µB on Co and 2.9 µB on Mn and 4.1 µB for each formula unit, which came lowest from 10 collinear starts in VASP's r²SCAN before it was relaxed, by 54 meV for each magnetic atom; longer and non-collinear orders weren't tried, and the real crystal's may differ", "in our DFT code's spheres, which differ from VASP's, its magnetic atoms nearest the interface have 0.6 to 1.7 µB on Co, against 1.9 µB on Co at the bare face; inside the slab they have 2.8 µB on Mn and 0.9 µB on Co", "with spins started as in the bulk, the joined cell has 116.4 µB, and its parts 124.0"], "moments_of_the_structures_atoms_bohr_magnetons": [0.01, 0.01, -0.01, 0.01, 0.0, 0.0, -0.01, -0.01, 0.01, 0.0, 0.0, 0.0, 0.01, -0.01, -0.02, 0.01, 0.01, 0.01, 0.0, 0.01, 0.01, 0.0, -0.03, -0.0, 0.01, 0.01, -0.0, 0.0, 0.01, 0.01, -0.01, 0.01, 3.6, -0.08, 1.13, 1.13, 2.81, -0.1, 0.88, 0.88, 2.8, -0.1, 0.88, 0.87, 2.81, -0.1, 0.99, 0.94, 2.99, -0.09, 0.65, 0.84, 3.61, -0.08, 1.13, 1.12, 2.81, -0.1, 0.88, 0.88, 2.8, -0.1, 0.87, 0.88, 2.82, -0.1, 0.94, 0.95, 2.99, -0.09, 0.99, 1.52, 3.6, -0.08, 1.12, 1.12, 2.81, -0.1, 0.88, 0.88, 2.8, -0.1, 0.87, 0.87, 2.82, -0.1, 0.98, 0.99, 3.05, -0.09, 0.98, 1.34, 3.6, -0.08, 1.13, 1.13, 2.81, -0.1, 0.88, 0.88, 2.8, -0.1, 0.87, 0.87, 2.8, -0.1, 1.01, 1.03, 2.91, -0.1, 1.74, 1.1, 3.6, -0.08, 1.13, 1.12, 2.81, -0.1, 0.88, 0.88, 2.8, -0.1, 0.88, 0.87, 2.81, -0.1, 0.94, 0.95, 2.94, -0.1, 1.17, 0.78], "structure": {"cell_A": [[8.765, 0.0, 0.0], [0.0, 8.765, 0.0], [0.0, 0.0, 38.4]], "symbols": "In Te In Te In Te In Te In Te In Te In Te In Te In Te In Te In Te In Te In Te In Te In Te In Te Mn Al Co Co Mn Al Co Co Mn Al Co Co Mn Al Co Co Mn Al Co Co Mn Al Co Co Mn Al Co Co Mn Al Co Co Mn Al Co Co Mn Al Co Co Mn Al Co Co Mn Al Co Co Mn Al Co Co Mn Al Co Co Mn Al Co Co Mn Al Co Co Mn Al Co Co Mn Al Co Co Mn Al Co Co Mn Al Co Co Mn Al Co Co Mn Al Co Co Mn Al Co Co Mn Al Co Co Mn Al Co Co", "substrate_atoms": 32, "positions_from_the_learned_potential_A": [[2.19, 2.18, 7.27], [8.76, 8.76, 6.98], [0.0, 8.76, 10.09], [2.19, 2.19, 10.28], [2.16, 2.16, 13.26], [8.68, 8.76, 13.27], [8.16, 0.12, 16.22], [2.3, 1.8, 16.21], [2.19, 6.56, 7.27], [8.76, 4.38, 6.98], [0.0, 4.38, 10.09], [2.19, 6.57, 10.28], [2.16, 6.68, 13.38], [0.09, 4.37, 13.58], [0.34, 4.09, 16.57], [1.78, 6.87, 16.58], [6.57, 2.18, 7.27], [4.38, 8.76, 6.98], [4.38, 8.76, 10.09], [6.57, 2.19, 10.28], [6.54, 2.29, 13.41], [4.42, 8.74, 13.44], [4.65, 8.43, 16.44], [6.01, 2.48, 16.76], [6.57, 6.56, 7.27], [4.38, 4.38, 6.98], [4.38, 4.38, 10.09], [6.57, 6.57, 10.28], [6.53, 6.55, 13.25], [4.29, 4.41, 13.27], [3.81, 4.54, 16.2], [6.65, 6.2, 16.18], [2.35, 0.69, 31.42], [3.22, 3.32, 31.42], [1.47, 2.44, 29.98], [4.1, 1.56, 29.98], [3.22, 3.32, 28.54], [2.35, 0.69, 28.54], [4.1, 1.56, 27.1], [1.47, 2.44, 27.1], [2.35, 0.69, 25.66], [3.22, 3.32, 25.66], [1.47, 2.44, 24.22], [4.1, 1.56, 24.22], [3.22, 3.32, 22.78], [2.35, 0.69, 22.78], [4.1, 1.56, 21.34], [1.47, 2.44, 21.34], [2.35, 0.69, 19.9], [3.22, 3.32, 19.9], [1.47, 2.44, 18.46], [4.1, 1.56, 18.46], [4.1, 5.95, 31.42], [4.98, 8.58, 31.42], [3.22, 7.7, 29.98], [5.85, 6.82, 29.98], [4.98, 8.58, 28.54], [4.1, 5.95, 28.54], [5.85, 6.82, 27.1], [3.22, 7.7, 27.1], [4.1, 5.95, 25.66], [4.98, 8.58, 25.66], [3.22, 7.7, 24.22], [5.85, 6.82, 24.22], [4.98, 8.58, 22.78], [4.1, 5.95, 22.78], [5.85, 6.82, 21.34], [3.22, 7.7, 21.34], [4.1, 5.95, 19.9], [4.98, 8.58, 19.9], [3.22, 7.7, 18.46], [5.85, 6.82, 18.46], [7.6, 7.7, 31.42], [8.48, 1.56, 31.42], [6.73, 0.69, 29.98], [0.59, 8.58, 29.98], [8.48, 1.56, 28.54], [7.6, 7.7, 28.54], [0.59, 8.58, 27.1], [6.73, 0.69, 27.1], [7.6, 7.7, 25.66], [8.48, 1.56, 25.66], [6.73, 0.69, 24.22], [0.59, 8.58, 24.22], [8.48, 1.56, 22.78], [7.6, 7.7, 22.78], [0.59, 8.58, 21.34], [6.73, 0.69, 21.34], [7.6, 7.7, 19.9], [8.48, 1.56, 19.9], [6.73, 0.69, 18.46], [0.59, 8.58, 18.46], [0.59, 4.19, 31.42], [1.47, 6.82, 31.42], [8.48, 5.95, 29.98], [2.35, 5.07, 29.98], [1.47, 6.82, 28.54], [0.59, 4.19, 28.54], [2.35, 5.07, 27.1], [8.48, 5.95, 27.1], [0.59, 4.19, 25.66], [1.47, 6.82, 25.66], [8.48, 5.95, 24.22], [2.35, 5.07, 24.22], [1.47, 6.82, 22.78], [0.59, 4.19, 22.78], [2.35, 5.07, 21.34], [8.48, 5.95, 21.34], [0.59, 4.19, 19.9], [1.47, 6.82, 19.9], [8.48, 5.95, 18.46], [2.35, 5.07, 18.46], [5.85, 2.44, 31.42], [6.73, 5.07, 31.42], [4.98, 4.19, 29.98], [7.6, 3.32, 29.98], [6.73, 5.07, 28.54], [5.85, 2.44, 28.54], [7.6, 3.32, 27.1], [4.98, 4.19, 27.1], [5.85, 2.44, 25.66], [6.73, 5.07, 25.66], [4.98, 4.19, 24.22], [7.6, 3.32, 24.22], [6.73, 5.07, 22.78], [5.85, 2.44, 22.78], [7.6, 3.32, 21.34], [4.98, 4.19, 21.34], [5.85, 2.44, 19.9], [6.73, 5.07, 19.9], [4.98, 4.19, 18.46], [7.6, 3.32, 18.46]], "relaxed_positions_A": [[2.19, 2.18, 7.27], [8.76, 8.76, 6.98], [0.0, 8.76, 10.09], [2.19, 2.19, 10.28], [2.17, 2.03, 13.54], [8.61, 8.68, 13.39], [7.93, -0.31, 16.25], [2.23, 1.08, 16.74], [2.19, 6.56, 7.27], [8.76, 4.38, 6.98], [0.0, 4.38, 10.09], [2.19, 6.57, 10.28], [2.15, 6.64, 13.38], [0.08, 4.34, 13.54], [0.43, 3.99, 16.51], [1.86, 6.71, 16.49], [6.57, 2.18, 7.27], [4.38, 8.76, 6.98], [4.38, 8.76, 10.09], [6.57, 2.19, 10.28], [6.51, 2.27, 13.55], [4.48, 8.66, 13.55], [4.92, 8.38, 16.43], [6.13, 2.48, 16.79], [6.57, 6.56, 7.27], [4.38, 4.38, 6.98], [4.38, 4.38, 10.09], [6.57, 6.57, 10.28], [6.53, 6.38, 13.33], [4.23, 4.37, 13.4], [3.46, 3.92, 16.38], [6.54, 5.69, 16.35], [2.38, 0.8, 31.35], [3.26, 3.43, 31.35], [1.51, 2.55, 29.91], [4.13, 1.67, 29.91], [3.26, 3.43, 28.47], [2.38, 0.8, 28.47], [4.13, 1.67, 27.03], [1.51, 2.55, 27.03], [2.38, 0.8, 25.59], [3.26, 3.43, 25.59], [1.51, 2.55, 24.15], [4.13, 1.67, 24.15], [3.26, 3.42, 22.7], [2.38, 0.81, 22.71], [4.13, 1.68, 21.25], [1.51, 2.56, 21.24], [2.39, 0.81, 19.81], [3.3, 3.44, 19.77], [1.47, 2.62, 18.43], [4.17, 1.69, 18.23], [4.13, 6.05, 31.35], [5.01, 8.68, 31.35], [3.26, 7.81, 29.91], [5.89, 6.93, 29.91], [5.01, 8.68, 28.47], [4.13, 6.05, 28.47], [5.89, 6.93, 27.03], [3.26, 7.81, 27.03], [4.13, 6.05, 25.59], [5.01, 8.68, 25.59], [3.26, 7.81, 24.15], [5.89, 6.93, 24.15], [5.01, 8.69, 22.71], [4.13, 6.05, 22.71], [5.87, 6.93, 21.26], [3.26, 7.82, 21.27], [4.11, 6.05, 19.83], [4.99, 8.7, 19.82], [3.22, 7.85, 18.28], [5.79, 6.9, 18.37], [7.64, 7.81, 31.35], [8.52, 1.67, 31.35], [6.76, 0.8, 29.91], [0.63, 8.68, 29.91], [8.52, 1.67, 28.47], [7.64, 7.81, 28.47], [0.63, 8.68, 27.03], [6.76, 0.8, 27.03], [7.64, 7.81, 25.59], [8.52, 1.67, 25.59], [6.76, 0.8, 24.15], [0.63, 8.68, 24.15], [8.52, 1.67, 22.7], [7.63, 7.82, 22.72], [0.65, 8.69, 21.26], [6.76, 0.8, 21.25], [7.64, 7.79, 19.87], [8.52, 1.63, 19.8], [6.75, 0.67, 18.33], [0.67, 8.51, 18.3], [0.63, 4.3, 31.35], [1.51, 6.93, 31.35], [8.52, 6.05, 29.91], [2.38, 5.18, 29.91], [1.51, 6.93, 28.47], [0.63, 4.3, 28.47], [2.38, 5.18, 27.03], [8.52, 6.05, 27.03], [0.63, 4.3, 25.59], [1.51, 6.93, 25.59], [8.52, 6.05, 24.15], [2.38, 5.18, 24.15], [1.51, 6.93, 22.72], [0.63, 4.29, 22.72], [2.38, 5.17, 21.27], [8.52, 6.06, 21.3], [0.62, 4.34, 19.83], [1.53, 6.92, 19.87], [8.5, 6.22, 18.15], [2.34, 5.18, 18.35], [5.89, 2.55, 31.35], [6.76, 5.18, 31.35], [5.01, 4.3, 29.91], [7.64, 3.43, 29.91], [6.76, 5.18, 28.47], [5.89, 2.55, 28.47], [7.64, 3.43, 27.03], [5.01, 4.3, 27.03], [5.89, 2.55, 25.59], [6.76, 5.18, 25.59], [5.01, 4.3, 24.15], [7.64, 3.43, 24.15], [6.76, 5.17, 22.71], [5.89, 2.55, 22.71], [7.64, 3.42, 21.26], [5.02, 4.3, 21.25], [5.89, 2.54, 19.8], [6.8, 5.18, 19.85], [5.16, 4.4, 18.25], [7.68, 3.4, 18.44]], "largest_force_eV_per_A": 0.074}, "run_times": ["structure search with the learned potential PET-MAD and D3 (132 atoms): 114 s on 16 vCPUs (AMD EPYC).", "r²SCAN+rVV10 relaxation of a slab in our DFT code, 7 runs (32 to 132 atoms): 32 to 4,134 s each on 16 vCPUs (AMD EPYC, Intel Xeon).", "r²SCAN+rVV10 single point of a slab in our DFT code, 2 runs (132 atoms): 412 to 756 s each on 60 vCPUs (Intel Xeon).", "r²SCAN+rVV10 single point of a slab in our DFT code, 3 runs (32 to 100 atoms): 63 to 659 s each on 16 vCPUs (Intel Xeon)."]}